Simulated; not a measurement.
{"material": "amorphous B₃₉N₂₂H₂₁Si₁₈ at 2.018 g/cm³", "family": "covalent amorphous films", "design": {"base": "B", "second": "Si", "second_percent": 18, "third": "N", "third_percent": 22, "fourth": "H", "fourth_percent": 21, "packing": 79}, "nominal_atomic_percent": {"B": 39.0, "H": 21.0, "N": 22.0, "Si": 18.0}, "method": "One cell of this glass, which learned potentials quenched from the melt and DFT then relaxed. One cell's values scatter about the glass's. Springs hindered gas molecules from forming while it was hot, and where there is Si they also hinder any O from bonding to C or H. The density is an input. So fast a quench leaves far more dangling bonds than a real film has, and the composition may really crystallise or unmix. VASP then calculated the cells in r²SCAN+rVV10 at one k-point, without spin. A cell counts as relaxed if no force is over 0.15 eV/Å. A learned potential proposes how the ions follow a strain or a field, and directions in which it slides are pinned. That can leave one cell's modulus a fifth too high. The moduli are Voigt's averages, an upper bound. Neighbours are counted within 0.4 Å of the sum of their covalent radii but not across four-membered rings, and their means are over the atoms other than hydrogen. The mean bond length averages each kind of bond's median, and leaves out bonds to hydrogen. The formation energy is from the elements' crystals and molecules, whose runs had their own cutoff and k-meshes, with no correction. The electrons' responses are plain r²SCAN's. The spectrum is of independent electrons on a finer mesh, with the empty bands raised by HSE06's shift. The index is at 633 nm, from ε∞ in a finite field, with that spectrum's dispersion. A defect's absorption can pull a cell's index below √ε∞.", "check_against_measurements": {"summary": "Against measurements on deposited films, at their measured densities, this method's mean error, and its root-mean-square error in a change, were: Young's modulus 15% high and 31% (9 cases, and 4 with no value); index 31% high and 76% (10 cases, and 7 with no value); dielectric constant κ 4% low and 23% (13 cases, and 1 with no value). Over amorphous materials of all sorts, they were 1% high and 2% for 50 bond lengths, and 1% high and 13% for 53 coordination numbers. The index did no better than predicting no change. No formation energy or thermal conductivity was compared.", "properties": {"Young's modulus": {"bar": "missed, with an error in a change of 31%, against a bar of 22% and 143% for predicting no change", "least_change_taken_as_resolved": "37%"}, "dielectric constant κ": {"bar": "missed, with an error in a change of 23%, against a bar of 15% and 40% for predicting no change", "least_change_taken_as_resolved": "27%"}, "mean bond length": {"bar": "missed, with an error in a change of 2.7% among films, against a bar of 2% and 22% for predicting no change", "least_change_taken_as_resolved": "4%"}, "mean coordination number": {"bar": "missed, with an error in a change of 13% (15% among films), against a bar of 10% and 69% for predicting no change", "least_change_taken_as_resolved": "17%"}}, "failed": {"refractive index": "an error in a change of 76%, against a bar of 3.5% and 18% for predicting no change"}}, "caution": "Some of these results are doubtful; see the notes after them.", "atoms_in_the_cell": {"B": 45, "H": 24, "N": 25, "Si": 21}, "density_g_per_cm3": 2.018, "youngs_modulus_gpa": 115.033, "mean_coordination": 3.934, "mean_bond_length_angstrom": 1.777, "formation_energy_ev_per_atom": -0.336, "pressure_gpa": -0.474, "bulk_modulus_gpa": 75.984, "shear_modulus_gpa": 46.099, "hse06_gap_between_levels_at_gamma_ev": 0.891, "failures": ["It gave no response to a field. Its ε∞ was very uneven or far too large, as a level in the gap can make it, and is left out."], "structure_from_the_learned_potential": {"cubic_cell_side_angstrom": 10.608, "positions_angstrom": {"B": [[7.951, 9.971, 0.517], [7.37, 3.888, 2.304], [0.041, 0.877, 8.612], [6.361, 10.607, 10.598], [4.26, 4.307, 7.298], [4.963, 8.932, 1.865], [1.532, 4.092, 2.719], [1.956, 0.586, 1.472], [9.003, 3.781, 2.057], [2.726, 7.083, 9.622], [6.909, 2.157, 5.462], [10.11, 3.821, 7.317], [6.877, 5.266, 3.23], [5.147, 9.326, 0.138], [8.407, 4.455, 3.594], [6.978, 0.422, 1.576], [5.763, 3.929, 2.591], [7.03, 6.915, 3.022], [0.817, 0.512, 3.661], [2.506, 3.945, 4.983], [2.809, 1.989, 3.532], [4.09, 0.558, 5.196], [10.222, 2.277, 9.391], [6.511, 8.328, 2.438], [7.699, 8.275, 1.137], [7.77, 9.609, 2.263], [5.236, 0.014, 1.343], [0.854, 5.747, 4.552], [6.067, 8.168, 6.943], [2.184, 5.387, 0.889], [5.951, 7.878, 0.818], [8.994, 7.176, 1.528], [5.395, 4.899, 4.02], [2.882, 4.746, 9.222], [4.961, 7.16, 6.299], [2.167, 0.831, 9.625], [3.666, 2.484, 8.781], [3.56, 0.264, 7.566], [3.363, 8.821, 6.212], [2.323, 2.952, 0.321], [0.679, 7.314, 6.506], [9.799, 5.1, 2.793], [6.828, 8.904, 10.312], [8.564, 6.268, 3.26], [6.106, 9.995, 2.746]], "H": [[5.934, 10.369, 3.862], [0.566, 1.07, 4.713], [10.497, 4.919, 7.057], [4.37, 5.492, 3.827], [9.546, 2.757, 1.801], [1.96, 9.429, 0.324], [10.064, 2.264, 10.575], [10.573, 5.974, 9.962], [7.385, 2.608, 9.267], [3.074, 3.311, 5.816], [1.548, 7.929, 3.072], [4.354, 9.246, 4.34], [2.112, 6.257, 1.696], [4.261, 9.245, 9.962], [5.893, 9.218, 7.476], [2.816, 9.647, 4.3], [8.891, 6.169, 0.628], [4.41, 0.858, 1.444], [3.935, 8.559, 2.329], [4.909, 4.017, 1.753], [7.095, 8.508, 9.229], [7.328, 1.515, 1.865], [7.355, 10.026, 6.261], [3.734, 7.381, 9.053]], "N": [[1.926, 1.012, 2.882], [1.123, 10.584, 9.097], [1.894, 4.012, 1.274], [2.129, 1.5, 0.354], [0.042, 9.994, 3.269], [0.561, 5.1, 3.267], [4.614, 3.042, 7.844], [10.355, 7.766, 1.231], [3.135, 5.08, 7.824], [2.961, 3.386, 9.677], [0.129, 6.863, 5.238], [3.294, 1.09, 8.732], [0.287, 8.501, 7.267], [3.507, 7.406, 6.14], [1.629, 7.957, 9.56], [9.866, 3.507, 8.728], [1.739, 9.805, 1.233], [4.491, 0.725, 6.548], [2.612, 5.753, 10.189], [3.632, 9.693, 4.929], [1.966, 5.213, 5.3], [9.798, 2.859, 6.297], [2.906, 9.587, 7.341], [4.073, 1.615, 4.202], [2.32, 3.345, 3.688]], "Si": [[5.716, 1.878, 7.064], [2.372, 6.186, 6.689], [0.749, 8.808, 2.197], [8.358, 3.517, 5.401], [8.898, 10.517, 9.315], [9.141, 7.497, 4.731], [8.061, 0.459, 5.476], [1.518, 9.151, 8.296], [8.269, 4.042, 9.105], [9.407, 8.441, 8.295], [5.515, 2.674, 4.175], [6.892, 1.029, 8.938], [5.946, 6.071, 10.518], [7.863, 4.908, 0.567], [0.009, 7.447, 10.145], [9.009, 9.693, 3.816], [9.862, 1.189, 6.777], [6.019, 6.559, 8.214], [7.928, 7.481, 6.78], [5.481, 5.215, 6.013], [7.628, 5.132, 7.09]]}}, "structure_relaxed_by_dft": {"cubic_cell_side_angstrom": 10.608, "positions_angstrom": {"B": [[7.951, 9.963, 0.546], [7.267, 3.874, 2.453], [0.094, 0.898, 8.625], [6.319, 10.517, 0.003], [4.211, 4.285, 7.233], [4.999, 8.83, 1.928], [1.51, 4.077, 2.636], [2.0, 0.54, 1.432], [8.883, 3.734, 2.08], [2.733, 7.024, 9.546], [6.926, 2.159, 5.475], [10.144, 3.828, 7.357], [6.997, 5.287, 3.389], [5.162, 9.183, 0.197], [8.451, 4.43, 3.654], [6.912, 0.383, 1.595], [5.668, 4.191, 2.908], [6.905, 6.922, 3.469], [0.845, 0.499, 3.594], [2.541, 3.996, 4.864], [2.827, 1.995, 3.469], [4.111, 0.532, 5.146], [10.292, 2.302, 9.405], [6.574, 8.279, 2.542], [7.752, 8.259, 1.206], [7.769, 9.611, 2.299], [5.2, 10.512, 1.363], [0.804, 5.726, 4.468], [6.049, 8.289, 7.088], [2.19, 5.347, 0.821], [6.032, 7.768, 0.903], [9.069, 7.173, 1.452], [5.591, 5.712, 4.155], [2.814, 4.696, 9.135], [4.935, 7.287, 6.475], [2.195, 0.793, 9.601], [3.643, 2.455, 8.727], [3.563, 0.238, 7.526], [3.353, 8.831, 6.175], [2.303, 2.912, 0.257], [0.63, 7.308, 6.428], [9.745, 5.101, 2.73], [6.87, 8.821, 10.378], [8.48, 6.25, 3.158], [6.092, 9.945, 2.778]], "H": [[5.906, 10.337, 3.893], [0.579, 1.072, 4.636], [10.603, 4.91, 7.125], [4.578, 6.257, 3.837], [9.398, 2.695, 1.812], [1.967, 9.393, 0.275], [10.125, 2.276, 10.595], [10.575, 5.94, 9.856], [7.313, 2.56, 9.301], [3.195, 3.413, 5.674], [1.579, 7.873, 3.078], [4.189, 9.234, 4.208], [2.193, 6.202, 1.65], [4.274, 9.052, 10.025], [6.022, 9.393, 7.545], [2.671, 9.729, 4.363], [8.811, 6.288, 0.444], [4.346, 0.725, 1.436], [3.985, 8.42, 2.411], [4.799, 4.329, 2.095], [7.164, 8.419, 9.292], [7.191, 1.513, 1.874], [7.453, 9.984, 6.238], [3.754, 7.305, 8.981]], "N": [[1.963, 0.988, 2.842], [1.135, 10.541, 9.098], [1.862, 3.977, 1.201], [2.155, 1.458, 0.323], [0.083, 9.95, 3.239], [0.528, 5.079, 3.178], [4.603, 3.035, 7.803], [10.436, 7.716, 1.156], [3.058, 5.038, 7.733], [2.903, 3.343, 9.596], [0.019, 6.795, 5.193], [3.316, 1.051, 8.701], [0.27, 8.494, 7.204], [3.524, 7.412, 6.151], [1.654, 7.917, 9.474], [9.823, 3.506, 8.746], [1.804, 9.751, 1.205], [4.487, 0.71, 6.496], [2.573, 5.707, 10.109], [3.561, 9.699, 4.882], [1.964, 5.244, 5.186], [9.817, 2.878, 6.323], [2.897, 9.579, 7.297], [4.109, 1.613, 4.147], [2.329, 3.345, 3.604]], "Si": [[5.702, 1.856, 7.059], [2.346, 6.191, 6.595], [0.811, 8.753, 2.162], [8.381, 3.547, 5.467], [8.905, 10.571, 9.308], [9.047, 7.518, 4.731], [8.117, 0.466, 5.48], [1.52, 9.134, 8.243], [8.231, 3.994, 9.141], [9.415, 8.481, 8.297], [5.57, 2.593, 4.125], [6.823, 0.947, 8.945], [5.8, 5.896, 0.049], [7.881, 4.923, 0.606], [0.05, 7.408, 10.057], [9.048, 9.706, 3.795], [9.936, 1.199, 6.758], [6.006, 6.672, 8.315], [7.911, 7.495, 6.845], [5.522, 5.323, 6.161], [7.649, 5.137, 7.132]]}}, "notes_on_the_results": {"known_limit": "A later test found that the cells of amorphous B₃₉N₂₂H₂₁Si₁₈ at 2.018 g/cm³ (a packing of 79) have partly unmixed. On average, N is 40% of the atoms in a cell's richer half and 4% in the other, where a random mix would give about 28% and 16%. The means over the cells may therefore depend on their size, and needn't be a uniform film's. "}, "run_times": ["melt and quenches on learned NEPs in LAMMPS, and an anneal on PET-MAD-S 1.6, 6 runs (115 to 119 atoms): 6,173 to 7,317 s each on 4 vCPUs (AMD EPYC).", "r²SCAN+rVV10 relaxation in VASP, 6 runs (115 to 119 atoms): 376 to 942 s each on 16 vCPUs (AMD EPYC, Intel Xeon).", "r²SCAN response to a field in VASP, with no result: 2,449 s on 16 vCPUs (AMD EPYC).", "r²SCAN+rVV10 elastic constants in VASP, 6 runs (115 to 119 atoms): 674 to 1,167 s each on 16 vCPUs (AMD EPYC, Intel Xeon).", "HSE06 levels in VASP, 4 runs (115 to 117 atoms): 80 to 113 s each on 16 vCPUs (AMD EPYC).", "r²SCAN optical spectrum in VASP, 4 runs (115 to 117 atoms): 232 to 474 s each on 16 vCPUs (AMD EPYC, Intel Xeon).", "r²SCAN response to a field in VASP, 3 runs (115 to 117 atoms): 1,289 to 1,446 s each on 16 vCPUs (AMD EPYC).", "r²SCAN+rVV10 force constants in VASP, 3 runs (115 to 117 atoms): 502 to 708 s each on 16 vCPUs (AMD EPYC, Intel Xeon)."]}